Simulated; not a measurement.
{"formula": "GaS2", "space_group": "P-1", "property": "Bader charges", "method": {"name": "r²SCAN+rVV10, with Bader's analysis of the density", "program": "our DFT code", "known_error": "In our tests on over 100 crystals, our DFT code's and VASP's mean charges of an element differed by 0.01 e in the median, and by about 0.3 e at most, in perchlorates, where our DFT code's match a calculation with all the electrons."}, "notes": ["Sites are numbered by element in the order of the structure's list, and are given only where an element's atoms differ by 0.05 e or more.", "A Bader charge is not an oxidation state: in a salt it's usually smaller, and in an alloy it also counts how the atoms share the space.", "Our own script averages the atoms' charges, and gives any maximum of the density on a bond between two like atoms of a non-metal or metalloid to those atoms.", "The remaining notes are on the crystal's structure and ground state.", "The gap in r²SCAN+rVV10 is typically 20 to 30% too narrow, by our tests."], "structure": {"cell": {"a": 3.68, "b": 5.008, "c": 7.489, "alpha": 101.25, "beta": 96.86, "gamma": 96.01}, "sites": [["Ga", "2i", 0.21, 0.4938, 0.3301], ["S", "2i", 0.1502, 0.6793, 0.0863], ["S", "2i", 0.3166, 0.775, 0.6267]], "relaxed_in": "r²SCAN+rVV10", "starting_structure": "a calculated one from the Alexandria database"}, "values": {"mean_charges_e": {"Ga": 1.3, "S": -0.65}, "charges_of_unlike_sites_e": {"S1": -0.42, "S2": -0.88}, "mean_basin_volumes_Å3": {"Ga": 12.6, "S": 27.0}}, "ground_state": {"method": "r²SCAN+rVV10", "program": "our DFT code", "energy_above_hull_meV_per_atom": 118, "magnetic_order": "none"}, "run_times": {"this_property": ["Our DFT code, r²SCAN+rVV10 single point with Bader charges (6 atoms, 280 k-points): 6 s on 16 vCPUs (AMD EPYC)."]}}